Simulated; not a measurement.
{"formula": "Sr6Al7O16F", "space_group": "I-42d", "property": "point defect", "of": {"defect": "O vacancy", "site": ["O", "16e", 0.0669, 0.1907, 0.3119]}, "method": {"name": "DD-RSH-CAM supercell at one k-point, with the atoms held where r²SCAN left them after a search in PBEsol, and corrected for its size", "program": "VASP 6.6.1, with our DFT code for the band gap and the permittivities, and pydefect 0.10.1 for the correction", "known_error": "Seven anion vacancies' levels were 0.2 eV from measured ones on average."}, "notes": ["In our tests on nine oxides of Zn, Cd or main-group metals, DD-RSH-CAM's gap was always wider than the measured one, by 0.7 eV on average. So this gap may be too wide, and levels may lie nearer one edge or both than is given.", "The remaining notes are on the crystal's structure and ground state.", "The gap in r²SCAN is typically 20 to 30% too narrow, by our tests."], "caution": "Some of these results are doubtful; see the notes after them.", "values": {"host_band_gap_eV": 7.7, "stable_charges": [2, 0], "further_charges_may_be_stable": true, "transition_levels": [{"charges": "+2/0", "above_valence_band_eV": 6.3, "below_conduction_band_eV": 1.4}]}, "structure": {"cell": {"a": 12.376, "c": 12.187}, "sites": [["Sr", "8c", 0, 0, 0.2993], ["Sr", "8d", 0.1057, 0.25, 0.125], ["Sr", "8d", 0.6403, 0.25, 0.125], ["Al", "4a", 0, 0, 0], ["Al", "8d", 0.3731, 0.25, 0.125], ["Al", "16e", 0.0163, 0.7301, 0.392], ["O", "16e", 0.0378, 0.2021, 0.7262], ["O", "16e", 0.048, 0.6021, 0.3373], ["O", "16e", 0.0669, 0.1907, 0.3119], ["O", "16e", 0.1474, 0.7153, 0.8309], ["F", "4b", 0, 0, 0.5]], "relaxed_in": "r²SCAN", "starting_structure": "a guess, made by putting other elements into another crystal's structure, and relaxing or resizing it with learned potentials"}, "ground_state": {"method": "r²SCAN", "program": "our DFT code", "energy_above_hull_meV_per_atom": 1, "magnetic_order": "none"}, "notes_on_the_results": {"notes": ["Charges from +2 to 0 were calculated, in a supercell of 60 atoms whose images lie 10.7 Å apart. There, at one mean-value k-point, away from Γ, VASP relaxed eight defect structures with PBEsol, and then, with r²SCAN, the best at each charge that the defect held. A relaxation stops, often at its first step in the second functional, once it is predicted to gain under 4 meV more in the first or 8 meV in the second, and that gain is counted. One that runs out of steps may have up to 50 meV left. The size correction (after Kumagai and Oba) uses a static permittivity of 9.0 to 9.4 by axis. Of three sites it is on the one that is lowest at a charge of +2, by 0.25 and 3.75 eV in PBEsol. Its other charges were started only there, and on another site its levels may differ. Of the four sites that O has, only three were calculated.", "VASP then ran DD-RSH-CAM on three of the defect's structures and on the perfect cell, with the atoms held. Those are the states that were stable in r²SCAN or might become so, and the hybrid hasn't tested any other charge. The valence-band top is the perfect cell's highest level, moved by r²SCAN's step from its k-point to the true top, and the gap of 7.7 eV is DD-RSH-CAM's by our DFT code. DD-RSH-CAM's share of exact exchange falls from 100% at short range to 38% at long range, which is the inverse of the crystal's electronic permittivity, and is half way between at 0.4 Å.", "As the Fermi level rises through the gap, the defect's charge goes from +2 to 0. (+2/0) lies 6.30 eV above the valence-band top and 1.40 eV below the conduction-band bottom. It takes more than one electron at once (negative U), and there the charge +1 lies 0.19 eV higher. No negative state was found to be stable in the gap.", "Counting from the valence-band top, the study from r²SCAN's energies, in HSE06's gap of 5.3 eV, has (+2/0) at 4.46 eV. That puts (+2/0) 0.80 eV below HSE06's conduction-band bottom.", "At a charge of +2, one F atom nearby moves 3.2 Å, into the empty site, and then has 1 Al at 1.78 Å and 2 Sr at 2.65 Å. At a charge of 0, its nearest Al (at first 1.72 Å away) moves about 0.1 Å inwards.", "No run was made at a negative charge, since the search stops where PBEsol shows no level of the defect's own for more electrons, so such a state isn't ruled out.", "At a charge of +2 it has in effect become F on O's site beside a vacancy of F. No barrier to that change was calculated, so a plain vacancy may persist, with other levels. Only the nearest neighbours are listed, so longer bonds may be left out."]}, "run_times": {"this_property": ["Our DFT code, r²SCAN DFPT permittivity and Born charges with their ground state (60 atoms, 16 k-points, further k-points of its own for the field's response): 52 s on 16 vCPUs (Intel Xeon).", "Our DFT code, RPA@r²SCAN dielectric matrix at one q-point with its ground state (60 atoms, 1 k-point, 3,893 empty bands, 100 eV screening cutoff): 4.8 min on 16 vCPUs (Intel Xeon).", "Our DFT code, DD-RSH-CAM single point (60 atoms, 2×2×2 k-mesh): 2.7 min on 32 vCPUs (Intel Xeon).", "Our DFT code, r²SCAN single point (60 atoms, 16 k-points): 46 s on 4 vCPUs (Intel Xeon).", "Our DFT code, HSE06 single point (60 atoms, 2×2×2 k-mesh): 3.4 min on 32 vCPUs (Intel Xeon).", "Our DFT code, r²SCAN single point with band energies (60 atoms, 3×3×3 k-mesh, bands at 4 k-points): 20 s on 16 vCPUs (Intel Xeon).", "Our DFT code, r²SCAN DFPT Γ-point phonons, permittivity and Born charges with their ground state (60 atoms, 16 k-points, further k-points of its own for the field's response): 4.0 min on 16 vCPUs (Intel Xeon).", "pydefect, finite-size charge corrections, 10 runs: 2 to 4 s each on 4 vCPUs, summing to 24 s.", "Its runs, timed or not, include those on the perfect crystal, and the semilocal search for the defect's structures."]}}